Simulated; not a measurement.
{"formula": "ScNbO4", "space_group": "Pnc2", "property": "point defect", "of": {"defect": "interstitial O"}, "method": {"name": "r²SCAN supercell at one k-point, searched from several starting structures in PBEsol, relaxed in VASP, given its energies by single points in our DFT code, corrected for its size, and set against HSE06's band edges", "program": "VASP 6.6.1 for the supercells' structures, with our DFT code for their energies, our DFT code for the band edges and the permittivity, and pydefect 0.10.1 for the correction", "known_error": "This sort of defect wasn't checked systematically, but donors' levels deeper than 0.1 eV were 0.4 eV from measured ones on average, and anion vacancies' 0.6 eV; formation energies were 0.5 eV off for Schottky and Frenkel pairs, nearly all in halides, and a like calculation of neutral oxygen vacancies was 0.8 eV off. All those tests but the oxygen vacancies' had VASP's energies for the supercells, and not our DFT code's. The cells weren't relaxed again in our DFT code, which would usually change the energies only slightly. A capture's relaxation and emission peak are more sensitive to that."}, "notes": ["Charges from +4 to −2 were calculated, in a supercell of 96 atoms whose images lie 11.2 Å apart. There, at one mean-value k-point, away from Γ, VASP relaxed 23 defect structures with PBEsol, and then, with r²SCAN, the best at each charge that the defect held. A relaxation stops, often at its first step in the second functional, once it is predicted to gain under 4 meV more in the first or 8 meV in the second, and that gain is counted. One that runs out of steps may have up to 50 meV left. The size correction (after Kumagai and Oba) uses a static permittivity of 18 to 29 by axis.", "The remaining notes are on the crystal's structure and ground state.", "In a wide-gap oxide of Ti, V, Nb, Ta, Mo or W, the gap in r²SCAN is typically 0 to 15% below the measured edge of absorption, by our tests."], "caution": "Some of these results are doubtful; see the notes after them.", "structure": {"cell": {"a": 5.104, "b": 4.813, "c": 5.705}, "sites": [["Sc", "2a", 0, 0, 0], ["Nb", "2b", 0.5, 0, 0.3667], ["O", "4c", 0.189, 0.2115, 0.2853], ["O", "4c", 0.337, 0.7397, 0.5658]], "relaxed_in": "r²SCAN", "starting_structure": "a calculated one from the Alexandria database"}, "values": {"host_band_gap_eV": 4.92, "stable_charges": [3, 2, 0, -2], "transition_levels": [{"charges": "+3/+2", "above_valence_band_eV": 0.67, "below_conduction_band_eV": 4.25}, {"charges": "+2/0", "above_valence_band_eV": 1.21, "below_conduction_band_eV": 3.71}, {"charges": "0/-2", "above_valence_band_eV": 2.56, "below_conduction_band_eV": 2.36}], "formation_energy_with_fermi_level_at_valence_band_top_eV": {"+3": -0.33, "+2": 0.34, "+1": 1.66, "0": 2.75, "-1": 5.76, "-2": 7.87}, "formation_energy_with_fermi_level_in_mid_gap_eV": 2.75, "growth_for_these_energies": {"favours_the_defect": "most", "chemical_potentials_from_elements_at_0_K_eV": {"O": -1.1}, "in_equilibrium_with": ["O₂ gas at 1000 K and 1 bar"]}, "opposite_growth": {"chemical_potentials_from_elements_at_0_K_eV": {"O": -3.83}, "in_equilibrium_with": ["solid Sc₂O₃ from the Materials Project", "solid ScNb₃O₆ from our own calculations"], "adds_to_formation_energy_eV": 2.73}, "unpaired_electrons": {"+3": 1, "+2": 0, "0": 0, "-2": 0}, "capture_of_a_carrier": {"charge_before": -1, "captures": "electron", "zero_phonon_line_eV": 2.82, "relaxation_energy_eV": 1.8, "mean_phonon_energy_meV": 59, "huang_rhys_factor": 30.6, "classical_barrier_to_nonradiative_capture_eV": 0.14, "emission_peak_if_radiative_eV": 1.01, "emission_width_at_300_K_eV": 0.85}}, "ground_state": {"method": "r²SCAN", "program": "our DFT code", "energy_above_hull_meV_per_atom": 14, "magnetic_order": "none"}, "notes_on_the_results": {"notes": ["Aligned by the mean electrostatic potential, HSE06's valence-band top lies 0.71 eV below r²SCAN's, and its conduction-band bottom 0.43 eV above r²SCAN's, whose gap is 3.78 eV with the supercell's settings. Unless it is said below, a deep level stays put while those edges move, so its depth changes by that edge's shift.", "The formation energies and levels are from single points in our DFT code with r²SCAN, at the same k-point, on the structures that VASP relaxed: the perfect cell's and the defect's at charges of +3, +2, +1, 0, −1 and −2, and also as the trapped hole distorts it. The elements' energies are our DFT code's too, as the chemical potentials are. The structures, the spins, the orbitals that decide which states count and the relaxation that follows a capture are VASP's. So are r²SCAN's own gap and band edges above, and the energy by which the perfect crystal traps a carrier, which therefore compares only roughly with the energies here. Any other structure's energy is VASP's, plus the two codes' difference at the nearest of those charges.", "The level (+2/0) takes more than one electron at once (negative U), and there the charge +1 lies 0.11 eV higher. The level (0/−2) takes more than one electron at once (negative U), and there the charge −1 lies 0.45 eV higher.", "At a charge of −2, it has 3 Nb at 2.14 to 2.24 Å, 5 O at 2.25 to 2.59 Å and 1 Sc at 2.33 Å, and 2 O atoms have moved 0.7 to 0.8 Å away from it. At a charge of 0, it has 1 O at 1.49 Å. At a charge of +2, it has 2 O at 1.47 Å. At a charge of +3, with one unpaired electron and 43% of the atoms' spin on two O, it has 2 O at 1.43 Å.", "From its element at 0 K, whatever else that would form, it costs 1.10 eV less.", "At a charge of −1 the defect can capture an electron from the conduction-band bottom, which frees 2.82 eV. The atoms then move, and give 1.80 eV to phonons, so the emission peaks at 1.01 eV. Of that relaxation, 0.36 eV is the correction for the cell's size, mostly for the ions' polarisation beyond it. The motion and its forces are only those within the cell. By the forces that set off that motion, the phonons' mean energy is 59 meV, and so the Huang–Rhys factor is 31. That makes the band 0.77 eV wide at half its height in the cold, and 0.85 eV at 300 K. The two states' parabolas cross 0.14 eV up, which is the classical barrier to capture without light. Any error in HSE06's gap passes into these energies. This capture is at the level (−1/−2), 2.10 eV above the valence-band top and 2.82 eV below the conduction-band bottom. That isn't among the levels above, since the state at a charge of −1 misses being stable by 0.45 eV where it comes nearest. In that state, with one unpaired electron and 80% of the atoms' spin on two O, it has 2 O at 1.98 to 2.37 Å, 2 Nb at 2.08 to 2.16 Å and 1 Sc at 2.19 Å, and one O atom has moved 0.9 Å away from it. Stiff modes rule the phonons' mean energy, so the Huang–Rhys factor is a lower bound. The electron is taken from its band's edge, though by this method it first traps itself in this crystal, by 0.51 eV, which would lower the zero-phonon line by as much. In our tests in GaN, this method's emission peaks were 0.15 to 0.9 eV too low.", "O₂ is taken as no richer than at 1000 K and 1 bar, and all else is at 0 K. With the Fermi level less than 0.11 eV above the valence-band top, or less than 0.99 eV below the conduction-band bottom, its energy is below zero, so it would form until it had pushed the Fermi level back.", "The level (+3/+2) lies inside r²SCAN's own valence band, and would leave the gap if it moved with that edge to HSE06's. By this method, the last hole at a charge of +3 is bound hardly more deeply, if at all, than one that traps itself in the perfect crystal, which gains 0.66 eV with its self-interaction avoided. So it may belong or pass to the host, and that charge may not be stable. Each charge's spin was chosen at a k-point that splits degenerate levels, and in PBEsol unless another came close there, so a higher one may be the true one. Only its likeliest places were calculated, so a lower one may have been missed. Only the nearest neighbours are listed, so longer bonds may be left out. In such a compound of Nb, HSE06's gap may be too wide as well as too narrow, and the levels' depths err with it. The edges' error also passes into the formation energies of charged states, and of those with a shallow or localised carrier.", "The remaining notes are on the crystal's structure and ground state.", "The crystal lies 14 meV per atom above another structure of this formula, one from the Materials Project in space group P2/c."]}, "run_times": {"this_property": ["Our DFT code, r²SCAN single point (12 atoms, 72 k-points): 8 s on 4 vCPUs (AMD EPYC).", "Our DFT code, HSE06 single point with band energies (12 atoms, 36 k-points, bands at 2 k-points): 35 s on 16 vCPUs (AMD EPYC).", "Our DFT code, r²SCAN single point with band energies (12 atoms, 128 k-points, bands at 4 k-points): 10 s on 4 vCPUs (AMD EPYC).", "Our DFT code, r²SCAN DFPT Γ-point phonons, permittivity and Born charges with their ground state (12 atoms, 72 k-points, further k-points of its own for the field's response): 21 s on 16 vCPUs (AMD EPYC).", "pydefect, finite-size charge corrections, 37 runs: 2 to 6 s each on 4 vCPUs, summing to 1.8 min.", "Our DFT code, r²SCAN single point, 8 runs (1 k-point): from 20 s (97 atoms, charged cell) to 3.0 min (97 atoms, spin-polarised, charged cell) on 4 vCPUs (Intel Xeon), summing to 11 min.", "Our DFT code, r²SCAN single point with band energies (12 atoms, 128 k-points, bands at 18 k-points): 29 s on 4 vCPUs (Intel Xeon).", "Its runs, timed or not, include those on the perfect crystal, and any on an element, but not those behind its hull of competing phases."]}}